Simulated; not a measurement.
{"formula": "MgCO3", "space_group": "R-3c", "property": "point defect", "of": {"defect": "Cl on O's site"}, "method": {"name": "HSE06 supercell at one k-point, with the atoms held where r²SCAN left them after a search in PBEsol, and corrected for its size", "program": "VASP 6.6.1, with our DFT code for the band gap and the permittivities, and pydefect 0.10.1 for the correction", "known_error": "Twenty donors' levels were 0.13 eV from measured ones on average, but the eight deeper than 0.1 eV were 0.3 off and the worst 1.2."}, "notes": ["Charges from +1 to −1 were calculated, in a supercell of 110 atoms whose images lie 10.3 Å apart. There, at one mean-value k-point, away from Γ, VASP relaxed ten defect structures with PBEsol, and then, with r²SCAN, the best at each charge that the defect held. A relaxation stops, often at its first step in the second functional, once it is predicted to gain under 4 meV more in the first or 8 meV in the second, and that gain is counted. One that runs out of steps may have up to 50 meV left. The size correction (after Kumagai and Oba) uses a static permittivity of 5.5 to 7.1 by axis.", "Only the nearest neighbours are listed, so longer bonds may be left out.", "The remaining notes are on the crystal's structure and ground state.", "The gap in r²SCAN is typically 20 to 30% too narrow, by our tests."], "caution": "Some of these results are doubtful; see the notes after them.", "values": {"host_band_gap_eV": 7.16, "stable_charges": [1, 0, -1], "transition_levels": [{"charges": "+1/0", "above_valence_band_eV": 4.67, "below_conduction_band_eV": 2.5}, {"charges": "0/-1", "above_valence_band_eV": 5.56, "below_conduction_band_eV": 1.61}]}, "structure": {"cell": {"a": 4.636, "c": 14.949}, "sites": [["Mg", "6b", 0, 0, 0], ["C", "6a", 0, 0, 0.25], ["O", "18e", 0.277, 0, 0.25]], "relaxed_in": "r²SCAN", "starting_structure": "a measured one from the Crystallography Open Database"}, "ground_state": {"method": "r²SCAN", "program": "our DFT code", "energy_above_hull_meV_per_atom": 0, "magnetic_order": "none"}, "notes_on_the_results": {"notes": ["VASP then ran HSE06 on three of the defect's structures and on the perfect cell, with the atoms held. Those are the states that were stable in r²SCAN or might become so, and the hybrid hasn't tested any other charge. The valence-band top is the perfect cell's highest level, moved by r²SCAN's step from its k-point to the true top, and the gap of 7.2 eV is HSE06's by our DFT code.", "As the Fermi level rises through the gap, the defect's charge goes from +1 to 0, then −1. (+1/0) lies 4.67 eV above the valence-band top and 2.50 eV below the conduction-band bottom. (0/−1) lies 5.56 eV above the valence-band top and 1.61 eV below the conduction-band bottom.", "Counting from the valence-band top, the study from r²SCAN's energies, in the same gap, has (+1/0) at 4.53 eV; (0/−1) at 5.58 eV.", "At a charge of +1, it has 1 C at 1.74 Å and 2 Mg at 2.38 Å, where O had 1 C at 1.28 Å and 2 Mg at 2.10 Å. At a charge of 0, with one unpaired electron and 56% of the atoms' spin on one C, it has 1 C at 1.93 Å and 2 Mg at 2.29 Å, where O had 1 C at 1.28 Å and 2 Mg at 2.10 Å. At a charge of −1, it has 2 Mg at 2.24 Å and 1 C at 2.29 Å, where O had 1 C at 1.28 Å and 2 Mg at 2.10 Å, and lies 0.3 Å off the site, and one C atom has moved 0.9 Å away from the defect's site.", "At a charge of −1, HSE06 leaves a force of 0.7 eV/Å, net of any in the perfect cell, on an atom, so that state might gain up to some tenths of an eV by relaxing.", "HSE06 often makes so wide a gap too narrow, by a few tenths of an eV or, in the widest, by over 2 eV, so levels may lie further from one edge or both than is given, and one just inside the true gap may be missed.", "The remaining notes are on the crystal's structure and ground state.", "Learned potentials relaxed some other structures of this formula and put them higher, and DFT didn't calculate them, so one may still be lower."]}, "run_times": {"this_property": ["Our DFT code, r²SCAN single point (10 atoms, 100 k-points): 6 s on 4 vCPUs (AMD EPYC).", "Our DFT code, HSE06 single point with band energies (10 atoms, 4×4×4 k-mesh, bands at 4 k-points): 15 s on 16 vCPUs (AMD EPYC).", "Our DFT code, r²SCAN single point with band energies (10 atoms, 200 k-points, bands at 4 k-points): 4 s on 4 vCPUs (AMD EPYC).", "Our DFT code, r²SCAN DFPT Γ-point phonons, permittivity and Born charges with their ground state (10 atoms, 100 k-points, further k-points of its own for the field's response): 9 s on 16 vCPUs (AMD EPYC).", "pydefect, finite-size charge corrections, 11 runs: 2 to 3 s each on 4 vCPUs, summing to 30 s.", "Its runs, timed or not, include those on the perfect crystal, and the semilocal search for the defect's structures."]}}